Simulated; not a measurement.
{"formula": "Ba2MgPt4In3", "space_group": "P-4m2", "property": "optical response and colour of a metal", "method": {"name": "r²SCAN", "program": "dft", "known_error": "In our tests on 21 metals, its reflectance near 633 nm missed the measured one by 4 percentage points in the median, but by 19 to 28 in copper, TiN and AuAl₂, and in an earlier test by 38 in VN."}, "notes": ["The spectrum is that of independent particles, without local fields or spin–orbit coupling. The free electrons' damping isn't calculated, but taken as 0.1 eV. The transitions between bands are smeared by 0.1 eV, and their lifetimes, which would smooth peaks and dips, are left out.", "A reflectance is a flat surface's at normal incidence, and the colour is that of its mirror reflection in daylight. They and ε are means over polarisations. The film is free-standing and has that mean ε, and the sunlight is AM1.5G. The sphere is far smaller than the wavelength, and a value for a range is a mean over photon energy. The dip is the lowest clear local minimum from 390 to 750 nm, and its place is only rough.", "The lowest plasmon is taken as the first energy at which ε₁ rises through zero with an ε₂ under 2, or under 5 if that zero is sharp. The strongest peak of energy loss can lie far higher. Over 8 eV ε₁ often grazes zero, so the plasmon can be many eV wide, and another zero could have counted. Its energy hasn't been tested against measurement."], "structure": {"cell": {"a": 4.758, "c": 10.724}, "sites": [["Ba", "2g", 0, 0.5, 0.262], ["Mg", "1a", 0, 0, 0], ["Pt", "1c", 0.5, 0.5, 0.5], ["Pt", "1d", 0, 0, 0.5], ["Pt", "2g", 0, 0.5, 0.8735], ["In", "1b", 0.5, 0.5, 0], ["In", "2g", 0, 0.5, 0.6203]], "relaxed_in": "r²SCAN", "starting_structure": "a calculated one from the Alexandria database"}, "values": {"unscreened_plasma_energy_of_free_electrons_eV": 4.42, "least_unscreened_plasma_energy_over_polarisations_eV": 3.49, "polarisation_of_plasmon_and_onset": "across c", "lowest_plasmon_eV": 10.36, "interband_onset_eV": null, "reflectance_percent": {"450 nm": 41, "550 nm": 58, "633 nm": 64, "650 nm": 64}, "permittivity_at_633_nm": {"ε1": -8.8, "ε2": 13}, "dip_in_reflectance": {"wavelength_nm": 460, "reflectance_percent": 41}, "interband_ε2": {"0.5 eV": 64, "0.75 eV": 39, "1 eV": 29, "1.25 eV": 29, "1.5 eV": 20, "2 eV": 12, "3 eV": 9.0, "5 eV": 5.0}, "plasmonic_quality_−ε1/ε2_at_633_nm": 0.7, "colour_CIELAB": {"L*": 80, "a*": 0, "b*": 16, "C*": 16}, "sunlight_absorbed_by_an_opaque_piece_percent": 37, "daylight_through_a_10_nm_film_percent": 40, "width_of_hyperbolic_range_eV": 0.0, "absorption_of_a_small_sphere_in_water_um2_per_um3": {"400 to 700 nm": 27, "700 to 1350 nm": 5.6}, "mean_interband_ε2_from_800_to_2500_nm": 34}, "ground_state": {"method": "r²SCAN", "program": "dft", "energy_above_hull_meV_per_atom": 48, "magnetic_order": "none"}, "notes_on_the_results": {"notes": ["The free electrons' plasma energy is 4.42 eV (4.8 across c and 3.5 along c). The plasmon is given for light polarised across c, where the crystal conducts best. That polarisation's ε₁ first rises through zero at 5.89 eV, but with an ε₂ of 3.2 that is too damped to count as a plasmon. With such a loss a zero counts only if its width is under a fifth of its energy, and this one's width is 2.86 eV. The lowest zero that is sharp, or has little loss, is the plasmon at 10.36 eV.", "Up to 8 eV, the mean ε₂ of the transitions between bands has a local peak of 9.0 at 3.0 eV. For light polarised across c, the ε₂ of the transitions between bands is already over 1 at 0.3 eV, the lowest energy that is looked at, so no onset is given. A clear window, in which it stays under 1 just above the plasmon, is looked for only where the plasmon lies under 5 eV.", "At 633 nm, depending on the polarisation, it reflects 62% across c and 68% along c, a contrast of 6 points.", "Between 0.5 and 5 eV, a small sphere of it in water absorbs with its most prominent peak at 2.48 eV, where its cross-section for each volume is 39 μm² per μm³ and ε is −3.2 + 5.0i for the polarisation that absorbs most. By 5 eV that cross-section has risen further, to 75. The sphere's plasmon needs ε₁ near −3.5 and a small ε₂.", "From 3.57 eV to 4.27 eV, ε₁ is negative for one polarisation and positive for another, and that is the widest of several such stretches. But to count as hyperbolic it has to be larger in size than ε₂ in both, and no such range is 0.05 eV wide. Within that stretch it comes nearest at 4.04 eV, where ε is −1.9 + 5.3i across c and 2.1 + 6.3i along c."]}, "run_times": {"this_property": ["r²SCAN single point with independent-particle optics (10 atoms, 256 k-points, 128-point k-mesh for the optics, 172 bands, k·p interpolation between the k-points): 2.2 min on 4 vCPUs (AMD EPYC)."]}}